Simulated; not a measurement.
{"property": "hyperfine couplings of a paramagnetic defect, as ESR and ENDOR would see them", "host": "α-Al₂O₃", "formula": "Al2O3", "defect": "C on a site of Al next to Mg on a site of Al", "symbol": "C_Al–Mg_Al", "charge": 1, "spin_S": "1/2", "method": "Every coupling is calculated by DFT, and not measured, in the plane-wave PAW program VASP 6.6.1 (a patched build), with the tensors as in Szász, Hornos, Marsman and Gali (Phys. Rev. B 88, 075202). Each is under its method's name: the screened hybrid HSE06; DD-PBE0, an unscreened hybrid with a share of 1/ε∞ = 0.322 of exact exchange (with ε∞ from r²SCAN in our DFT code); the meta-GGA r²SCAN; or the GGA PBEsol. With less exact exchange a trapped carrier tends to spread further. The cell has 190 sites, on r²SCAN's lattice from our DFT code, with the Γ point alone, a cutoff of 405 eV and the PAW files Al_GW, C, Mg_pv and O. The starting structure and the spin came from an earlier search over sites, shapes and spins, in r²SCAN and HSE06 in our DFT code. HSE06 relaxed it at that spin, aiming at forces under 0.05 eV/Å. Each method was then made self-consistent at that one structure and spin, from HSE06's orbitals. The contact term includes VASP's perturbative term for the core's polarisation at C and O, which VASP finds with a GGA's potential in every method. It leaves out the frozen core's polarisation at Al and Mg. The calculation is scalar-relativistic, with no spin–orbit coupling, and so has no g shift and no orbital term. It has no vibrations either. Nuclear spins, moments and abundances are from EasySpin's table, after Stone (IAEA INDC(NDS)-0658 and 0650).", "lab_check": "For nuclei other than transition-metal guests' own, the method passed its check against 73 measured couplings of 45 centres: HSE06's median error in a coupling's size was 7%, with 65 within 30%. DD-PBE0's was 7%, r²SCAN's 10% and PBEsol's 19%. HSE06's median error in 16 measured quadrupole couplings' sizes was 8%, and 58 of 71 centres had the point group of their source's model. Signs weren't checked, and many of the measured values were read from abstracts or from others' tables. Another 8 measured centres have no finished calculation.", "known_error": "In tests in HSE06 on a few centres, the largest coupling of the atom with the most spin changed by up to 7% in a cell twice as large (5 centres, in SiC, AlN, Si₃N₄ and HfO₂), by up to 3% with a higher cutoff and finer grids (9 centres), and by under 1% when relaxed further (10). In the first two of those tests, weaker couplings changed by up to 11% and 6%. All of those were at the Γ point. For five more centres in smaller cells of InGaZnO₄, In₂O₃ and ZnO, three of them at a mean-value point, the higher cutoff and finer grids changed none by over 4%. In narrower gaps the spin reaches further, and the errors are larger: for Se⁺ in Si, in PBEsol, 512 sites on a mesh changed the nearest Si's coupling by about 20%, and a weaker one by over a factor of two. Each PAW file was tested on a few small radicals or free ions, against all-electron X2C in PySCF in the same functional, with the coupling's operator by our own code. Each isotope below has VASP's error in a for the worst test with s-like spin, and for the worst with pure p or d spin, whose a comes from polarisation alone, where there was such a test. Those errors are percentages of the all-electron HSE06 value, and a positive one lies on the side away from zero. With p or d spin, much of r²SCAN's and PBEsol's difference from HSE06 in a is this error in the core's treatment, so b and the atoms' spins compare the functionals more fairly. The field gradients weren't tested in that way. Quadrupole couplings of B, Zn, Ga, Ge and In may be somewhat off. Searching 61 defects again, with three times the random moves, found a lower state at 7 of their 183 stable charges (4%).", "definitions": "Couplings are for H = S·A·I, with the state's whole spin S, and include the sign of the isotope's magnetic moment. The isotropic part a is the contact term. The axial part b is half of the dipolar principal value of largest size, so an axial tensor has a + 2b along its axis and a − b across it. At g = 2, 28.0 MHz splits a line by 1 mT. Vzz is the electric field gradient's principal value of largest size, and η is |Vxx − Vyy|/|Vzz|. In the methods other than HSE06, b and Vzz are from the principal values whose axes lie nearest to HSE06's. An atom's spin is the net spin, in electrons, of all the space that is nearer to it than to any other atom, so a vacancy's is shared among its neighbours. The parts by angular momentum are those within its PAW sphere, which misses much of a diffuse orbital and can take in some of a neighbour's. Places are in Å from the defect's middle. They and the axes are in the Cartesian frame of the primitive cell below. A small v is a vacancy.", "notes": ["The quadrupole coupling of Al may be somewhat too small, through its PAW file."], "structure_in_HSE06": {"in_words": "One C lies 0.86 Å from a 6-fold site of Al, with 3 O at 1.29 to 1.30 Å. One Mg lies on a 6-fold site of Al, with 6 O at 1.94 to 2.27 Å. Those two atoms are 3.09 Å apart.", "atoms_as_element_x_y_z_spin": ["C -0.01 -1.38 0.69 0.00", "Mg 0.01 1.38 -0.69 0.00", "O -0.65 -0.26 0.73 0.00", "O -0.65 -2.50 0.72 0.00", "O 1.29 -1.37 0.68 0.01", "O -1.75 1.47 -1.50 0.00", "O 1.01 2.84 -1.51 0.00", "O 0.81 -0.08 -1.71 0.81", "O -0.76 2.59 0.77 0.00", "O 1.47 1.38 0.75 0.00"]}, "spin_on_all_atoms_by_element": {"HSE06": {"Al": -0.01, "C": 0.0, "Mg": 0.0, "O": 1.01}, "DD-PBE0": {"Al": -0.01, "C": 0.0, "Mg": 0.0, "O": 1.01}, "r²SCAN": {"Al": -0.01, "C": 0.0, "Mg": 0.0, "O": 1.01}, "PBEsol": {"Al": 0.0, "C": 0.0, "Mg": 0.0, "O": 1.0}}, "isotopes": {"²⁵Mg": {"I": "5/2", "γ/2π_MHz/T": -2.608, "Q_barn": 0.199, "natural_abundance_percent": 10.0, "tests_on_radicals": {"with s-like spin": {"all_electron_a_in_HSE06_MHz": -177, "VASP's_error_percent": {"HSE06": 0, "r²SCAN": -6, "PBEsol": 0}}, "VASP's_error_in_b_in_HSE06_percent": 1}}, "¹³C": {"I": "1/2", "γ/2π_MHz/T": 10.708, "natural_abundance_percent": 1.07, "tests_on_radicals": {"with s-like spin": {"all_electron_a_in_HSE06_MHz": 288, "VASP's_error_percent": {"HSE06": 1, "r²SCAN": 9, "PBEsol": 5}}, "with pure p spin": {"all_electron_a_in_HSE06_MHz": 83.2, "VASP's_error_percent": {"HSE06": 5, "r²SCAN": 40, "PBEsol": 19}}, "VASP's_error_in_b_in_HSE06_percent": 3}}, "¹⁷O": {"I": "5/2", "γ/2π_MHz/T": -5.774, "Q_barn": -0.0256, "natural_abundance_percent": 0.038, "tests_on_radicals": {"with s-like spin": {"all_electron_a_in_HSE06_MHz": -275, "VASP's_error_percent": {"HSE06": 3, "r²SCAN": 15, "PBEsol": 6}}, "with pure p spin": {"all_electron_a_in_HSE06_MHz": -58.8, "VASP's_error_percent": {"HSE06": 5, "r²SCAN": 69, "PBEsol": 19}}, "VASP's_error_in_b_in_HSE06_percent": 2}}, "²⁷Al": {"I": "5/2", "γ/2π_MHz/T": 11.103, "Q_barn": 0.1466, "natural_abundance_percent": 100.0, "tests_on_radicals": {"with s-like spin": {"all_electron_a_in_HSE06_MHz": 640, "VASP's_error_percent": {"HSE06": -1, "r²SCAN": -5, "PBEsol": 0}}, "with pure p spin": {"all_electron_a_in_HSE06_MHz": -118, "VASP's_error_percent": {"HSE06": 4, "r²SCAN": 11, "PBEsol": -4}}, "VASP's_error_in_b_in_HSE06_percent": 0}}}, "about_the_shells": "No symmetry was imposed on the runs. The approximate point group has those of the crystal's operations that keep the nearby atoms within 0.07 Å (0.2 Å in a flexible network, if its bonds match), and the main spins and their couplings within 15%, in HSE06 or on a mesh if one was run. Spins and tensors are averaged over it, since the supercell and its k-point often have less symmetry than the defect. Where they split like nuclei by more than that, the group found is too low. A shell is the nuclei of one element that lie about as far from the defect's middle and whose principal values match within about 5% of the largest, by symmetry or by chance. Its values are their mean, and its place, neighbours and axis are those of one of them. Only the defect's own atoms, those with the most spin and the most strongly coupled are given, and none that lies nearly as close to the defect's image in the next cell. The values are for one frozen structure, whose spin can be gathered on fewer atoms than ESR finds. A real centre that hops or tunnels between like distortions shows their average, and one on another of the host's sites may differ.", "approximate_point_group": "C1", "shells": [{"nucleus": "²⁵Mg", "count": 1, "role": "the defect's own", "place_Å": "0.01 1.38 -0.69", "from_the_nearest_atom_with_the_most_spin_Å": 1.96, "neighbours": "6 O at 1.94 to 2.27 Å", "spin_on_each_atom": {"HSE06": -0.002, "DD-PBE0": -0.002, "r²SCAN": -0.002, "PBEsol": -0.001}, "spin_in_its_sphere_in_HSE06": {"s": -0.001, "p": -0.001}, "isotropic_a_MHz": {"HSE06": 2.83, "DD-PBE0": 2.89, "r²SCAN": 2.78, "PBEsol": 2.52}, "axial_b_MHz": {"HSE06": -0.32, "DD-PBE0": -0.33, "r²SCAN": -0.28, "PBEsol": -0.26}, "principal_values_in_HSE06_MHz": [3.19, 3.12, 2.18], "axis_of_b_in_HSE06": "-0.42 0.63 0.65", "quadrupole_coupling_eQVzz/h_MHz": {"HSE06": 7.58, "DD-PBE0": 7.44, "r²SCAN": 7.95, "PBEsol": 7.85}, "η_in_HSE06": 0.57}, {"nucleus": "¹³C", "count": 1, "role": "the defect's own", "place_Å": "-0.01 -1.38 0.69", "from_the_nearest_atom_with_the_most_spin_Å": 2.85, "neighbours": "3 O at 1.29 to 1.30 Å", "spin_on_each_atom": {"HSE06": 0.0, "DD-PBE0": 0.0, "r²SCAN": 0.0, "PBEsol": 0.0}, "isotropic_a_MHz": {"HSE06": -0.06, "DD-PBE0": -0.07, "r²SCAN": 0.04, "PBEsol": -0.22}, "core's_part_of_a_in_HSE06_MHz": -0.07, "axial_b_MHz": {"HSE06": 0.83, "DD-PBE0": 0.86, "r²SCAN": 0.78, "PBEsol": 0.63}, "principal_values_in_HSE06_MHz": [1.61, -0.93, -0.86], "axis_of_b_in_HSE06": "-0.33 -0.41 0.85"}, {"nucleus": "¹⁷O", "count": 1, "role": "the one with the most spin in HSE06", "place_Å": "0.81 -0.08 -1.71", "neighbours": "2 Al at 1.82 to 1.91 Å and 1 Mg at 1.96 Å", "spin_on_each_atom": {"HSE06": 0.813, "DD-PBE0": 0.847, "r²SCAN": 0.739, "PBEsol": 0.617}, "spin_in_its_sphere_in_HSE06": {"s": 0.012, "p": 0.659}, "isotropic_a_MHz": {"HSE06": -47.4, "DD-PBE0": -53.3, "r²SCAN": -91.2, "PBEsol": -24.8}, "core's_part_of_a_in_HSE06_MHz": 104, "axial_b_MHz": {"HSE06": -125, "DD-PBE0": -130, "r²SCAN": -115, "PBEsol": -94.3}, "principal_values_in_HSE06_MHz": [-297, 78.1, 77.2], "axis_of_b_in_HSE06": "0.13 -0.63 0.76", "quadrupole_coupling_eQVzz/h_MHz": {"HSE06": -14.1, "DD-PBE0": -14.8, "r²SCAN": -12.7, "PBEsol": -9.91}, "η_in_HSE06": 0.07}, {"nucleus": "¹⁷O", "count": 1, "place_Å": "1.65 1.25 -3.63", "from_the_nearest_atom_with_the_most_spin_Å": 2.49, "neighbours": "4 Al at 1.87 to 2.02 Å", "spin_on_each_atom": {"HSE06": 0.105, "DD-PBE0": 0.089, "r²SCAN": 0.128, "PBEsol": 0.148}, "spin_in_its_sphere_in_HSE06": {"s": 0.003, "p": 0.094}, "isotropic_a_MHz": {"HSE06": -18.1, "DD-PBE0": -18.9, "r²SCAN": -23.3, "PBEsol": -12.5}, "core's_part_of_a_in_HSE06_MHz": 15.5, "axial_b_MHz": {"HSE06": -18.8, "DD-PBE0": -16.2, "r²SCAN": -22.2, "PBEsol": -24.2}, "principal_values_in_HSE06_MHz": [-55.6, 0.77, 0.67], "axis_of_b_in_HSE06": "-0.42 -0.47 0.78", "quadrupole_coupling_eQVzz/h_MHz": {"HSE06": 0.93, "DD-PBE0": 1.12, "r²SCAN": 0.77, "PBEsol": 0.82}, "η_in_HSE06": 0.88}, {"nucleus": "²⁷Al", "count": 1, "place_Å": "2.49 -0.01 -2.41", "from_the_nearest_atom_with_the_most_spin_Å": 1.82, "neighbours": "6 O at 1.82 to 1.99 Å", "spin_on_each_atom": {"HSE06": -0.007, "DD-PBE0": -0.007, "r²SCAN": -0.007, "PBEsol": -0.004}, "spin_in_its_sphere_in_HSE06": {"s": -0.003, "p": -0.006, "d": -0.001}, "isotropic_a_MHz": {"HSE06": -27.5, "DD-PBE0": -27.9, "r²SCAN": -26.1, "PBEsol": -22.7}, "axial_b_MHz": {"HSE06": 1.39, "DD-PBE0": 1.43, "r²SCAN": 1.12, "PBEsol": 1.01}, "principal_values_in_HSE06_MHz": [-29.4, -28.5, -24.8], "axis_of_b_in_HSE06": "0.91 0.10 -0.40", "quadrupole_coupling_eQVzz/h_MHz": {"HSE06": -3.42, "DD-PBE0": -3.2, "r²SCAN": -3.82, "PBEsol": -4.6}, "η_in_HSE06": 0.79}, {"nucleus": "¹⁷O", "count": 1, "place_Å": "0.79 -2.70 -1.63", "from_the_nearest_atom_with_the_most_spin_Å": 2.61, "neighbours": "3 Al at 1.77 to 1.87 Å", "spin_on_each_atom": {"HSE06": 0.031, "DD-PBE0": 0.026, "r²SCAN": 0.044, "PBEsol": 0.061}, "spin_in_its_sphere_in_HSE06": {"s": 0.001, "p": 0.028}, "isotropic_a_MHz": {"HSE06": -7.99, "DD-PBE0": -8.09, "r²SCAN": -10.2, "PBEsol": -6.64}, "core's_part_of_a_in_HSE06_MHz": 4.44, "axial_b_MHz": {"HSE06": -5.8, "DD-PBE0": -5.0, "r²SCAN": -7.81, "PBEsol": -9.95}, "principal_values_in_HSE06_MHz": [-19.6, -2.22, -2.17], "axis_of_b_in_HSE06": "-0.08 0.99 0.12", "quadrupole_coupling_eQVzz/h_MHz": {"HSE06": 3.87, "DD-PBE0": 3.84, "r²SCAN": 3.76, "PBEsol": 3.68}, "η_in_HSE06": 0.28}, {"nucleus": "²⁷Al", "count": 1, "place_Å": "-0.03 -1.45 -2.76", "from_the_nearest_atom_with_the_most_spin_Å": 1.91, "neighbours": "6 O at 1.86 to 1.96 Å", "spin_on_each_atom": {"HSE06": -0.006, "DD-PBE0": -0.006, "r²SCAN": -0.006, "PBEsol": -0.004}, "spin_in_its_sphere_in_HSE06": {"s": -0.002, "p": -0.004, "d": -0.002}, "isotropic_a_MHz": {"HSE06": -16.2, "DD-PBE0": -16.4, "r²SCAN": -15.9, "PBEsol": -15.2}, "axial_b_MHz": {"HSE06": 1.09, "DD-PBE0": 1.14, "r²SCAN": 0.85, "PBEsol": 0.66}, "principal_values_in_HSE06_MHz": [-17.4, -17.2, -14.0], "axis_of_b_in_HSE06": "0.46 0.71 0.53", "quadrupole_coupling_eQVzz/h_MHz": {"HSE06": 1.88, "DD-PBE0": 1.87, "r²SCAN": 1.85, "PBEsol": 2.18}, "η_in_HSE06": 0.72}, {"nucleus": "¹⁷O", "count": 1, "place_Å": "-0.92 -0.01 -3.67", "from_the_nearest_atom_with_the_most_spin_Å": 2.61, "neighbours": "4 Al at 1.84 to 1.98 Å", "spin_on_each_atom": {"HSE06": 0.02, "DD-PBE0": 0.018, "r²SCAN": 0.024, "PBEsol": 0.024}, "spin_in_its_sphere_in_HSE06": {"p": 0.018}, "isotropic_a_MHz": {"HSE06": -2.23, "DD-PBE0": -2.81, "r²SCAN": -2.72, "PBEsol": -0.15}, "core's_part_of_a_in_HSE06_MHz": 2.98, "axial_b_MHz": {"HSE06": -4.04, "DD-PBE0": -3.75, "r²SCAN": -4.61, "PBEsol": -4.33}, "principal_values_in_HSE06_MHz": [-10.3, 1.83, 1.79], "axis_of_b_in_HSE06": "0.60 0.10 0.79", "quadrupole_coupling_eQVzz/h_MHz": {"HSE06": 2.23, "DD-PBE0": 2.24, "r²SCAN": 2.08, "PBEsol": 1.99}, "η_in_HSE06": 0.41}], "agreement_between_methods": {"about": "Each is against HSE06. The overlap is 1 − Σ|s − s′|/Σ(|s| + |s′|) over all atoms, and is 1 where their spins are the same. The counts and the mean are over the shells above that have a principal value of 5 MHz or more in HSE06, and the mean is of the changes' sizes, in the principal value whose axis lies nearest to that of HSE06's largest.", "DD-PBE0": {"overlap_of_the_atoms'_spins": 0.97, "shells_with_the_same_sign_of_a": "6 of 6", "same_strongest_shell": true, "mean_change_in_the_largest_principal_value_percent": 4}, "r²SCAN": {"overlap_of_the_atoms'_spins": 0.93, "shells_with_the_same_sign_of_a": "6 of 6", "same_strongest_shell": true, "mean_change_in_the_largest_principal_value_percent": 15}, "PBEsol": {"overlap_of_the_atoms'_spins": 0.81, "shells_with_the_same_sign_of_a": "6 of 6", "same_strongest_shell": true, "mean_change_in_the_largest_principal_value_percent": 20}}, "host_crystal": {"space_group": "R-3c", "primitive_cell_Å": ["-4.7596 0.0000 0.0000", "2.3798 -4.1219 0.0000", "-2.3798 1.3740 4.3321"], "supercell_matrix": [[-2, -3, -1], [0, 2, -1], [3, 0, -1]], "nearest_image_Å": 12.7}, "run_times": ["a rough start in PBEsol or PBEsol+U, an HSE06 relaxation, and the couplings in HSE06 and then in the three other methods, in VASP (190 atoms): 5,953 s on 16 vCPUs (AMD EPYC)."]}